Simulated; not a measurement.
{"formula": "HfOS", "space_group": "P2_13", "property": "Bader charges", "method": {"name": "r²SCAN, with Bader's analysis of the density", "program": "our DFT code", "known_error": "In our tests on over 100 crystals, our DFT code's and VASP's mean charges of an element differed by 0.01 e in the median, and by about 0.3 e at most, in perchlorates, where our DFT code's match a calculation with all the electrons."}, "notes": ["A Bader charge is not an oxidation state: in a salt it's usually smaller, and in an alloy it also counts how the atoms share the space.", "Our own script averages the atoms' charges, and gives any maximum of the density on a bond between two like atoms of a non-metal or metalloid to those atoms.", "The values leave out spin–orbit coupling.", "The remaining notes are on the crystal's structure and ground state.", "The gap in r²SCAN is typically 20 to 30% too narrow, by our tests.", "With spin–orbit coupling a gap in r²SCAN is usually too narrow, so it needn't be nearer the real one than the gap without."], "caution": "The crystal's structure or ground state is in some doubt; see the notes after the results.", "values": {"mean_charges_e": {"Hf": 2.53, "O": -1.33, "S": -1.2}, "mean_basin_volumes_Å3": {"Hf": 11.0, "O": 11.9, "S": 22.9}}, "structure": {"cell": {"a": 5.681}, "sites": [["Hf", "4a", 0.32, 0.32, 0.32], ["O", "4a", 0.9048, 0.9048, 0.9048], ["S", "4a", 0.5812, 0.5812, 0.5812]], "relaxed_in": "r²SCAN", "starting_structure": "a calculated one from the Materials Project"}, "ground_state": {"method": "r²SCAN", "program": "our DFT code", "energy_above_hull_meV_per_atom": 0, "magnetic_order": "none"}, "notes_on_the_results": {"notes": ["The remaining notes are on the crystal's structure and ground state.", "Learned potentials relaxed some other structures of this formula and put them higher, and DFT didn't calculate them, so one may still be lower."]}, "run_times": {"this_property": ["Our DFT code, r²SCAN single point with Bader charges (12 atoms, 250 k-points): 17 s on 4 vCPUs (AMD EPYC)."]}}